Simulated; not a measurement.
{"conductor": "NiSi2 (fluorite)", "space_group": "Fm-3m (225)", "shape": "a free-standing (111) film with both faces ending in Si that, as cut, lies 0.78 Å above the next layer, of Ni", "atoms_in_the_bare_cut's_repeat": "Ni13Si26", "nominal_thickness_nm_at_r²SCAN's_lattice": 4.04, "series": ["The (111) films of NiSi2 (fluorite) with both faces ending in Si that, as cut, lies 0.78 Å above the next layer, of Ni"], "about": "The ballistic conductance counts the channels that are open along the current, with the atoms at rest. It's the most that this perfect periodic structure could pass, with ideal contacts, and isn't a resistivity: a real line conducts far less once it's longer than a mean free path, and roughness can scatter its surface's states most.", "method": "Plane-wave PAW DFT in VASP, in r²SCAN, PBEsol and RPBE, at 450 eV, with the datasets Si and Ni, about 15 Å of vacuum and no dipole correction. The structure is r²SCAN's, and in PBEsol and RPBE it's scaled evenly to that method's own bulk volume, without being relaxed again. The self-consistent run, which gives the work function, has a Gaussian smearing of 0.06 eV, and k-points that span 60 Å or more. In its fixed potential we took the bands and their slopes at 61 k-points in r²SCAN. Our own script then continued each level linearly across its cell of that mesh, found the chemical potential at 300 K, and averaged the number of open channels over the electrons' energies. The bulk's values are calculated likewise, along the same direction. The nominal thickness is that of a layer that holds the conductor's atoms at the bulk's mean volume for an atom. The excess energy is at 0 K, over as much of the bulk crystal as its atoms make. 1 fΩ m² is 10⁻¹⁵ Ω m², and one quantum is 77.5 µS.", "structure_found_by": "It's a flat cut through the crystal. It keeps r²SCAN's bulk lattice along its plane, in the shortest repeat. PBEsol relaxed all its atoms, both as cut and from a shaken start with no symmetry. The shaken one ended no lower, to within 11 meV, so r²SCAN then relaxed the other. Longer repeats and other packings weren't searched, so it needn't be the lowest form, and a real film might reconstruct or break up. r²SCAN's relaxation has 0.1 eV of smearing, and k-points that span 40 Å or more. With those it also tried a start with parallel moments and one with mixed signs. No moment of 0.1 μB stayed that lowers the cell by 3 meV, so the final runs start with no spin.", "tests": "Our sums gave free electrons' exact conductance within 1% in one, two and three dimensions, but they can miscount at a node or a small gap, usually upwards, unless the mesh there is very fine. Several metals' bulk conductances are within about 1% of those that a second code, our DFT code, gave by another method, and CoSi's and CuAl2's within 3%. A finer mesh moved most tested bulks' by at most about 1%. In seven films, of Cu, Ru, Mo, NiAl, MoP, CoSi and NbAs, a cutoff of 600 eV, 5 Å more vacuum, denser k-points or a finer mesh for the bands moved r²SCAN's conductance by at most 1.1%, its excess energy by 0.4% and its work function by 0.03 eV (0.7%). ", "lab_check": "The conductance hasn't been checked against measurements. The work functions missed our check, on 24 clean faces of ten elements, in films of 1.5 nm or more, against Derry, Kern and Worth's recommended values (as arXiv:1902.07811 quotes them). On average r²SCAN's were 0.28 eV (5.9%) off, PBEsol's 0.20 eV (4.2%) and RPBE's 0.41 eV (8.7%), mostly too low, where our mark was 5%. Their changes between faces were 38 to 43% off, against a mark of 35%, though about 89% had the right sign.", "results": {"r²SCAN": {"ballistic_conductance_along": {"[10-1]": {"in_quanta_of_2e2_over_h_per_nm_of_width": 24.7, "per_area_of_the_cross_section_per_fOhm_m2": 0.474, "the_bulk's_per_fOhm_m2": 0.551, "over_the_bulk's": 0.86, "quanta_with_the_chemical_potential_shifted_by_eV": {"-0.2": 21.7, "-0.1": 23.5, "+0.1": 26.8, "+0.2": 28.4}, "conductivity_over_the_bulk's_if_all_states_had_one_lifetime": 0.71}, "[1-21]": {"in_quanta_of_2e2_over_h_per_nm_of_width": 25.1, "per_area_of_the_cross_section_per_fOhm_m2": 0.481, "the_bulk's_per_fOhm_m2": 0.572, "over_the_bulk's": 0.841, "quanta_with_the_chemical_potential_shifted_by_eV": {"-0.2": 22.0, "-0.1": 23.8, "+0.1": 27.1, "+0.2": 28.7}, "conductivity_over_the_bulk's_if_all_states_had_one_lifetime": 0.71}}, "density_of_states_at_the_chemical_potential_per_eV_and_atom_of_the_conductor": 0.28, "the_bulk's_density_of_states": 0.272, "work_function_eV": 4.64, "excess_energy_eV_per_atom": 0.046, "excess_energy_per_nominal_surface_J_m2": 1.14}, "PBEsol": {"lengths_scaled_by": 1.0016, "ballistic_conductance_along": {"[10-1]": {"in_quanta_of_2e2_over_h_per_nm_of_width": 26.5, "per_area_of_the_cross_section_per_fOhm_m2": 0.508, "the_bulk's_per_fOhm_m2": 0.584, "over_the_bulk's": 0.869, "quanta_with_the_chemical_potential_shifted_by_eV": {"-0.2": 22.3, "-0.1": 24.0, "+0.1": 28.2, "+0.2": 29.9}, "conductivity_over_the_bulk's_if_all_states_had_one_lifetime": 0.695}, "[1-21]": {"in_quanta_of_2e2_over_h_per_nm_of_width": 26.9, "per_area_of_the_cross_section_per_fOhm_m2": 0.514, "the_bulk's_per_fOhm_m2": 0.608, "over_the_bulk's": 0.845, "quanta_with_the_chemical_potential_shifted_by_eV": {"-0.2": 22.6, "-0.1": 24.3, "+0.1": 28.5, "+0.2": 30.1}, "conductivity_over_the_bulk's_if_all_states_had_one_lifetime": 0.695}}, "density_of_states_at_the_chemical_potential_per_eV_and_atom_of_the_conductor": 0.307, "the_bulk's_density_of_states": 0.29, "work_function_eV": 4.58, "excess_energy_eV_per_atom": 0.05, "excess_energy_per_nominal_surface_J_m2": 1.23}, "RPBE": {"lengths_scaled_by": 1.0172, "ballistic_conductance_along": {"[10-1]": {"in_quanta_of_2e2_over_h_per_nm_of_width": 26.8, "per_area_of_the_cross_section_per_fOhm_m2": 0.505, "the_bulk's_per_fOhm_m2": 0.595, "over_the_bulk's": 0.849, "quanta_with_the_chemical_potential_shifted_by_eV": {"-0.2": 23.2, "-0.1": 24.9, "+0.1": 28.5, "+0.2": 29.9}, "conductivity_over_the_bulk's_if_all_states_had_one_lifetime": 0.671}, "[1-21]": {"in_quanta_of_2e2_over_h_per_nm_of_width": 27.2, "per_area_of_the_cross_section_per_fOhm_m2": 0.512, "the_bulk's_per_fOhm_m2": 0.62, "over_the_bulk's": 0.825, "quanta_with_the_chemical_potential_shifted_by_eV": {"-0.2": 23.5, "-0.1": 25.2, "+0.1": 28.8, "+0.2": 30.2}, "conductivity_over_the_bulk's_if_all_states_had_one_lifetime": 0.671}}, "density_of_states_at_the_chemical_potential_per_eV_and_atom_of_the_conductor": 0.311, "the_bulk's_density_of_states": 0.3, "work_function_eV": 4.49, "excess_energy_eV_per_atom": 0.037, "excess_energy_per_nominal_surface_J_m2": 0.89}}, "agreement_on_the_conductance_per_area": {"[10-1]": {"range_across_methods_as_percent_of_their_mean": 7, "it_is": "below the bulk's in every method"}, "[1-21]": {"range_across_methods_as_percent_of_their_mean": 7, "it_is": "below the bulk's in every method"}}, "inside_the_film": {"about": "In r²SCAN. The shares of the conductance along [10-1] weigh each state by its projections on the atoms' spheres, which favour d orbitals.", "layers": 39, "spacings_of_the_top_layers_in_the_bulk_and_here_A": [[0.777, 0.707], [0.777, 0.692], [1.554, 1.591]], "percent_of_the_conductance_by_layer_from_the_top": [["Si", 2.2], ["Ni", 5.3], ["Si", 0.9], ["Si", 1.1], ["Ni", 4.4], ["Si", 1.4], ["Si", 1.3], ["Ni", 5.2], ["Si", 1.5], ["Si", 1.4], ["Ni", 4.9], ["Si", 1.4], ["Si", 1.4], ["Ni", 4.7], ["Si", 1.3], ["Si", 1.4], ["Ni", 4.9], ["Si", 1.4], ["Si", 1.4], ["Ni", 5.0], ["Si", 1.4], ["Si", 1.4], ["Ni", 4.9], ["Si", 1.4], ["Si", 1.3], ["Ni", 4.7], ["Si", 1.4], ["Si", 1.4], ["Ni", 5.0], ["Si", 1.4], ["Si", 1.5], ["Ni", 5.2], ["Si", 1.3], ["Si", 1.4], ["Ni", 4.4], ["Si", 1.1], ["Si", 0.9], ["Ni", 5.3], ["Si", 2.2]], "surface_states": {"about": "States with over three quarters of their weight within 5 Å of the outermost atoms. We haven't tested which of them are topological.", "percent_of_the_conductance": 11, "percent_of_the_atoms_that_lie_there": 31}}, "structure_in_r²SCAN": {"repeat_A": [[3.8064, 0.0, 0.0], [1.9032, 3.2965, 0.0]], "currents'_directions": {"[10-1]": [1.0, 0.0, 0.0], "[1-21]": [0.0, -1.0, 0.0]}, "atoms_A": [["Si", 3.806, 2.198, 7.585], ["Ni", 1.903, 1.099, 8.292], ["Si", 0.0, 0.0, 8.983], ["Si", 1.903, 1.099, 10.574], ["Ni", 0.0, 0.0, 11.351], ["Si", 3.806, 2.198, 12.127], ["Si", 0.0, 0.0, 13.68], ["Ni", 3.806, 2.198, 14.461], ["Si", 1.903, 1.099, 15.236], ["Si", 3.806, 2.198, 16.792], ["Ni", 1.903, 1.099, 17.571], ["Si", 0.0, 0.0, 18.343], ["Si", 1.903, 1.099, 19.904], ["Ni", 0.0, 0.0, 20.679], ["Si", 3.806, 2.198, 21.455], ["Si", 0.0, 0.0, 23.013], ["Ni", 3.806, 2.198, 23.789], ["Si", 1.903, 1.099, 24.567], ["Si", 3.806, 2.198, 26.122], ["Ni", 1.903, 1.099, 26.9], ["Si", 0.0, 0.0, 27.678], ["Si", 1.903, 1.099, 29.233], ["Ni", 0.0, 0.0, 30.011], ["Si", 3.806, 2.198, 30.787], ["Si", 0.0, 0.0, 32.345], ["Ni", 3.806, 2.198, 33.121], ["Si", 1.903, 1.099, 33.896], ["Si", 3.806, 2.198, 35.457], ["Ni", 1.903, 1.099, 36.229], ["Si", 0.0, 0.0, 37.008], ["Si", 1.903, 1.099, 38.564], ["Ni", 0.0, 0.0, 39.339], ["Si", 3.806, 2.198, 40.12], ["Si", 0.0, 0.0, 41.673], ["Ni", 3.806, 2.198, 42.449], ["Si", 1.903, 1.099, 43.226], ["Si", 3.806, 2.198, 44.817], ["Ni", 1.903, 1.099, 45.508], ["Si", 0.0, 0.0, 46.215]]}, "run_times": ["r²SCAN relaxation of a bulk crystal, in VASP, 2 runs (3 atoms): 15 to 37 s each on 16 vCPUs (Intel Xeon).", "r²SCAN bands of a bulk crystal, in VASP (3 atoms): 272 s on 32 vCPUs (AMD EPYC).", "PBEsol relaxation of a bulk crystal, in VASP, 2 runs (3 atoms): 10 to 131 s each on 16 vCPUs (AMD EPYC, Intel Xeon).", "PBEsol bands of a bulk crystal, in VASP (3 atoms): 109 s on 32 vCPUs (AMD EPYC).", "RPBE relaxation of a bulk crystal, in VASP, 2 runs (3 atoms): 12 to 18 s each on 16 vCPUs (AMD EPYC).", "RPBE bands of a bulk crystal, in VASP (3 atoms): 127 s on 32 vCPUs (AMD EPYC).", "PBEsol relaxation of a film, in VASP, 2 runs (39 atoms): 1,381 to 1,744 s each on 32 vCPUs (AMD EPYC, Intel Xeon).", "r²SCAN relaxation of a film, in VASP (39 atoms): 2,077 s on 32 vCPUs (AMD EPYC).", "r²SCAN single point of a film, in VASP, 2 runs (39 atoms): 1,427 to 5,355 s each on 32 vCPUs (AMD EPYC, Intel Xeon).", "r²SCAN bands of a film, in VASP (39 atoms): 2,664 s on 32 vCPUs (AMD EPYC).", "r²SCAN single point of a bulk crystal, in VASP (3 atoms): 130 s on 16 vCPUs (AMD EPYC).", "PBEsol bands of a film, in VASP (39 atoms): 1,435 s on 32 vCPUs (Intel Xeon).", "PBEsol single point of a bulk crystal, in VASP (3 atoms): 58 s on 16 vCPUs (AMD EPYC).", "RPBE bands of a film, in VASP (39 atoms): 1,822 s on 32 vCPUs (AMD EPYC).", "RPBE single point of a bulk crystal, in VASP (3 atoms): 33 s on 16 vCPUs (Intel Xeon)."]}